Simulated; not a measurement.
{"formula": "La3CdAlS7", "space_group": "P6_3", "property": "Bader charges", "method": {"name": "r²SCAN, with Bader's analysis of the density", "program": "our DFT code", "known_error": "In our tests on over 100 crystals, our DFT code's and VASP's mean charges of an element differed by 0.01 e in the median, and by about 0.3 e at most, in perchlorates, where our DFT code's match a calculation with all the electrons."}, "notes": ["Sites are numbered by element in the order of the structure's list, and are given only where an element's atoms differ by 0.05 e or more.", "A Bader charge is not an oxidation state: in a salt it's usually smaller, and in an alloy it also counts how the atoms share the space.", "Our own script averages the atoms' charges, and gives any maximum of the density on a bond between two like atoms of a non-metal or metalloid to those atoms.", "The remaining notes are on the crystal's structure and ground state.", "The gap in r²SCAN is typically 20 to 30% too narrow, by our tests."], "values": {"mean_charges_e": {"La": 1.97, "Cd": 0.91, "Al": 2.35, "S": -1.31}, "charges_of_unlike_sites_e": {"S1": -1.41, "S2": -1.19, "S3": -1.39}, "mean_basin_volumes_Å3": {"La": 21.0, "Cd": 15.3, "Al": 5.0, "S": 28.5}}, "structure": {"cell": {"a": 10.26, "c": 6.2}, "sites": [["La", "6c", 0.1405, 0.3775, 0], ["Cd", "2a", 0, 0, 0.2839], ["Al", "2b", "1/3", "2/3", 0.4206], ["S", "2b", "1/3", "2/3", 0.7811], ["S", "6c", 0.095, 0.2481, 0.5484], ["S", "6c", 0.1037, 0.5825, 0.273]], "relaxed_in": "r²SCAN", "starting_structure": "a calculated one from the Materials Project"}, "ground_state": {"method": "r²SCAN", "program": "our DFT code", "energy_above_hull_meV_per_atom": 10, "magnetic_order": "none"}, "run_times": {"this_property": ["Our DFT code, r²SCAN single point with Bader charges (24 atoms, 96 k-points): 19 s on 16 vCPUs (AMD EPYC)."]}}